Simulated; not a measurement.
{"material": "amorphous C₆₁Si₂₆N₁₃ at 2.732 g/cm³", "nominal_atomic_percent": {"C": 61.0, "N": 13.0, "Si": 26.0}, "how_its_cells_were_made": "Learned potentials (NEPs) cooled 6 melts of about 100 atoms (starting temperature 4300 to 4500 K) at 9.7 to 38 K/ps, at the stated density. Of several coolings of each, the amorphous one of lowest energy was annealed by the learned potential PET-MAD. The amorphous ones were 5 from NEP89. VASP, in r²SCAN+rVV10 without spin, then relaxed each glass's atoms at 0 K. Springs hindered gas molecules from forming while it was hot. The density is an input. So fast a quench leaves far more dangling bonds than a real film has, and the composition may really crystallise or unmix.", "remarks": ["Some of these results are doubtful; see the notes after them."], "cells": 5, "density": {"method": "It's an input.", "g_per_cm3": 2.73}, "pressure": {"method": "The static pressure at that density, in r²SCAN+rVV10 by our DFT code.", "known_error": "It was within 1.5 GPa of VASP's in 19 films. It depends on the quench, and isn't a prediction of a deposited film's stress.", "gpa": 1.5}, "thermal_conductivity": {"method": "Calculated by the harmonic theory of Allen and Feldman, in r²SCAN+rVV10 without spin, by our plane-wave PAW DFT code. That relaxed each cell's atoms again at its volume, to 0.003 eV/Å, and found its force constants by perturbation theory, at 500 eV and the k-point (¼, ¼, ¼). They were interpolated to 4×4×4 wavevectors. The long-ranged forces of the Born charges are left out in every cell, and the levels there are smeared by 0.05 eV. A mode's diffusivity sums its couplings to the others by the heat flux, and we gave that sum's delta function a Gaussian's standard deviation of 2.1 to 2.2 meV, which is four spacings of the lower half of the modes. The modes have Bose–Einstein statistics, and the structure is frozen at every temperature. Anharmonicity, the long free paths of sound waves, any electrons' heat and a film's interfaces are left out.", "known_error": "It failed its check, and can read far too low. For 17 films of silicon nitride, silicon and carbon at room temperature, it gave a median 0.7 of the measured value, and 0.4 to 1.0 for eight in ten. It told them apart no better than one constant does. Hydrogenated silicon came out at a third of the measured value, and a bulk diamond-like carbon at under a tenth. Three carbon films read 0.8 to 1.5 at room temperature, and 0.4 to 0.9 at 100 K.", "numerical_tests": "In tests on ten networks' cells, more k-points moved the value at 300 K by 1% or less, and the Born charges' forces by up to 3%. Twice the atoms raised silicon's by 11%. VASP's force constants, with our own sum, agreed within about 1% in one cell.", "cautions": ["Some of these results are doubtful; see the notes after them."], "at_300_k_w_per_m_k": 1.36, "its_standard_error_over_the_cells": 0.03, "by_cell_at_300_k_w_per_m_k": {"1": 1.28, "2": 1.45, "3": 1.35, "4": 1.36, "5": 1.33}, "thermal_diffusivity_at_300_k_mm2_per_s": 0.677, "by_temperature_w_per_m_k": {"100 K": 0.458, "150 K": 0.768, "200 K": 1.02, "250 K": 1.21, "300 K": 1.36, "400 K": 1.55, "500 K": 1.67, "600 K": 1.75}, "notes_on_the_results": {"cautions": ["In every cell, halving or doubling the Gaussian changes the value at 100 K by 13 to 22%.", "Cell 2: Its response to a field was very uneven, or off by over 10% by the program's estimate, so it was run again without the field."]}}, "minimum_thermal_conductivity": {"method": "Cahill and Pohl's formula, for comparison, with the speeds of sound from Voigt's averages of VASP's r²SCAN+rVV10 elastic constants. For those a learned potential proposed how the ions follow a strain.", "known_error": "For 17 films, the value at 300 K was a median 0.75 of the measured one, and 0.55 to 1.5 for eight in ten. It told them apart no better than one constant does.", "longitudinal_and_transverse_speeds_km_per_s": [10.9, 6.3], "at_300_k_w_per_m_k": 1.7, "at_high_temperature_w_per_m_k": 2.8}, "thermodynamics": {"method": "Our harmonic sums over the same r²SCAN+rVV10 modes of our DFT code, at constant volume.", "known_error": "They weren't checked against measurements. They leave out anharmonicity, expansion, the glass transition and the configurational entropy.", "heat_capacity_j_per_g_k": {"100 K": 0.153, "150 K": 0.309, "200 K": 0.465, "250 K": 0.607, "300 K": 0.733, "400 K": 0.933, "500 K": 1.07, "600 K": 1.18}, "vibrational_entropy_at_300_k_j_per_k_and_mole_of_atoms": 8.37, "zero_point_energy_mev_per_atom": 131.0}, "vibrations": {"method": "Our sums over the same harmonic r²SCAN+rVV10 modes and Allen–Feldman diffusivities of our DFT code, with the cells pooled. A participation ratio is 1 where all atoms share a mode's energy equally.", "known_error": "They weren't checked against measurements. In four cells of various glasses, VASP's wavenumbers agreed within about 5 cm⁻¹ (root mean square). So small a cell describes the lowest band poorly, and overstates a localised mode's participation ratio.", "columns": ["per cent of the modes", "their mean diffusivity in mm²/s", "per cent of the conductivity at 300 K", "their mean participation ratio at Γ"], "by_wavenumber_per_cm": {"0 to 100": [0.7, 3.323, 6.7, 0.06], "100 to 200": [4.9, 1.219, 17.3, 0.35], "200 to 300": [9.2, 0.868, 21.5, 0.41], "300 to 400": [11.1, 0.765, 20.7, 0.41], "400 to 500": [10.1, 0.644, 13.7, 0.43], "500 to 600": [9.2, 0.522, 8.5, 0.44], "600 to 700": [9.3, 0.378, 5.1, 0.39], "700 to 800": [9.2, 0.257, 2.7, 0.29], "800 to 900": [8.4, 0.233, 1.7, 0.22], "900 to 1000": [7.3, 0.207, 1.0, 0.18], "1000 to 1100": [4.1, 0.208, 0.4, 0.16], "1100 to 1200": [3.7, 0.134, 0.2, 0.14], "1200 to 1300": [3.3, 0.128, 0.1, 0.14], "1300 to 1400": [3.5, 0.084, 0.1, 0.11], "1400 to 1500": [2.9, 0.066, 0.0, 0.11], "1500 to 1600": [2.2, 0.035, 0.0, 0.08], "1600 to 1700": [0.9, 0.022, 0.0, 0.06], "1700 to 1800": [0.1, 0.0, 0.0, 0.03]}}, "notes_on_the_results": {"remarks": ["1 of the 6 melts ended with crystallites or stacked layers, and is left out."]}, "run_times": ["r²SCAN+rVV10 relaxation, perturbation theory and Allen–Feldman sums in our DFT code, 5 runs (98 to 102 atoms): 367 to 473 s each on 16 vCPUs (AMD EPYC).", "r²SCAN+rVV10 relaxation, perturbation theory with a field and Allen–Feldman sums in our DFT code (98 atoms): 612 s on 16 vCPUs (AMD EPYC)."]}